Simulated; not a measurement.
{"formula": "CdAsBr", "space_group": "P2_1/m", "property": "refractive index and optical absorption", "method": {"name": "r²SCAN+rVV10 by independent particles, moved to HSE06's gap, without excitons, local fields, phonons or spin–orbit coupling", "program": "dft", "known_error": "In our tests on 54 crystals with direct gaps over 1.2 eV, it missed the refractive index measured below the gap by 3% on average, while Abbe numbers were about a quarter too high, and absorption near the edge was often only half the measured."}, "notes": ["Local fields would lower the index and the absorption most for light polarised perpendicular to its layers. In our tests on four layered semiconductors, that index less the one within the layers was 0.2 to 0.6 too high, so a large birefringence may be half the real one, and a small one many times too small or of the wrong sign.", "Coordinates of k are in the reciprocal axes of the conventional cell."], "caution": "Some of these results are doubtful; see the notes after them.", "structure": {"cell": {"a": 4.526, "b": 3.807, "c": 10.058, "beta": 96.88}, "sites": [["Cd", "2e", -0.0078, 0.25, 0.2178], ["As", "2e", 0.4745, 0.25, 0.0772], ["Br", "2e", 0.7682, 0.25, 0.6229]], "relaxed_in": "r²SCAN+rVV10", "starting_structure": "a calculated one from the Alexandria database"}, "values": {"refractive_index_at_long_wavelengths": 2.57, "electronic_permittivity": 6.61, "refractive_index_at_589_nm": 2.76, "refractive_index_at_589_nm_by_polarisation": {"at 7° from a": 2.64, "along b": 2.8, "nearly perpendicular to the ab plane": 2.83}, "birefringence_at_long_wavelengths": 0.124, "birefringence_at_589_nm": 0.192, "abbe_number": null, "onset_of_direct_absorption_at_1_per_μm_eV": 1.08, "onset_above_band_gap_eV": 0.21, "onset_of_direct_absorption_at_10_per_μm_eV": 2.98, "direct_absorption_at_589_nm_per_μm": 3.0, "efficiency_of_an_ideal_solar_cell_0.5_μm_thick_by_direct_absorption_percent": 22.6}, "ground_state": {"method": "r²SCAN+rVV10", "program": "dft", "energy_above_hull_meV_per_atom": 85, "magnetic_order": "none"}, "notes_on_the_results": {"notes": ["Every transition is moved up by 0.43 eV, which makes the least direct gap 0.93 eV, as in HSE06. The band gap in HSE06 is 0.87 eV, and without phonons nothing is absorbed between the two.", "The transition across r²SCAN+rVV10's least direct gap, at the zone-boundary point k = (0, 0, 0.5), is weak: its Kane energy 2|p|²/m is 0.26 eV, as a mean over polarisations. The first transition at that point whose mean Kane energy is 1 eV or more lies 1.19 eV higher.", "Some polarisation reaches 1 per μm at 0.95 eV, and each has done so by 2.10 eV. But they don't all reach it at once until 2.58 eV.", "Up to 8 eV, the mean ε₂, smoothed by 0.1 eV, has a peak of 11 at 5.3 eV.", "Light of 589 nm lies above the direct gap, so the index there is the real part of a complex one, which we haven't tested and which can change fast with the wavelength. The mean index rises by 0.1971 from 656 to 486 nm, for an Abbe number of 8.9, which doesn't count, since the crystal absorbs at or near those wavelengths.", "Sunlight (AM1.5G) offers 52.1 mA/cm² above the band gap of 0.87 eV, of which a film 500 nm thick on a mirror, with no reflection at its front, absorbs 42.1 by direct transitions. With only the radiative loss of a perfect absorber with that gap, a film's efficiency would be 22.6%.", "The onsets share the error of HSE06's gap. In our tests on 27 semiconductors to which it gave under 1 eV, HSE06 missed the measured gap by 0.2 eV on average.", "The remaining notes are on the crystal's structure and ground state.", "The crystal's relaxation moved far from the starting structure.", "In r²SCAN+rVV10, a gap as narrow as this crystal's is often half the real one, or less."]}, "run_times": {"this_property": ["HSE06 single point with band energies (6 atoms, 96 k-points, bands at 2 k-points): 16 s on 16 vCPUs (AMD EPYC).", "r²SCAN+rVV10 single point with independent-particle optics (6 atoms, 192 k-points, 74 bands, k·p interpolation between the k-points): 34 s on 4 vCPUs (Intel Xeon).", "r²SCAN+rVV10 single point with independent-particle optics (6 atoms, 192 k-points, 1 k-point for the optics, 9 empty bands): 15 s on 4 vCPUs (Intel Xeon).", "Together these used 7.5 vCPU-minutes."]}}